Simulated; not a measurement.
{"formula": "Cs3Ba2UTe6", "space_group": "C2/m", "property": "Bader charges", "method": {"name": "r²SCAN+rVV10, with Bader's analysis of the density", "program": "our DFT code", "known_error": "In our tests on over 100 crystals, our DFT code's and VASP's mean charges of an element differed by 0.01 e in the median, and by about 0.3 e at most, in perchlorates, where our DFT code's match a calculation with all the electrons."}, "notes": ["A Bader charge is not an oxidation state: in a salt it's usually smaller, and in an alloy it also counts how the atoms share the space.", "Our own script averages the atoms' charges, and gives any maximum of the density on a bond between two like atoms of a non-metal or metalloid to those atoms.", "The values leave out spin–orbit coupling.", "The remaining notes are on the crystal's structure and ground state.", "A partly filled 5f shell has several states in r²SCAN, and a calculation can end in one that is up to 0.1 eV per atom above the lowest, with another gap and another ranking of the magnetic orders.", "The ground state's moments on uranium are the spins alone, without the orbital moments that spin–orbit coupling brings. The real moments on uranium, and their order, may be quite different, or they may vanish.", "With moments on an open 5f shell, the gap in r²SCAN+rVV10 was typically one to two thirds of HSE06's in our tests, both without spin–orbit coupling, which may narrow them.", "r²SCAN+rVV10 can choose the wrong magnetic order, or give one to a crystal that really has none."], "values": {"mean_charges_e": {"Cs": 0.76, "Ba": 1.4, "U": 1.81, "Te": -1.15}, "mean_basin_volumes_Å3": {"Cs": 42.2, "Ba": 30.0, "U": 22.4, "Te": 54.5}}, "structure": {"cell": {"a": 8.462, "b": 14.577, "c": 9.179, "beta": 107.77}, "sites": [["Cs", "2a", 0, 0, 0], ["Cs", "4g", 0, 0.3212, 0], ["Ba", "4h", 0, 0.165, 0.5], ["U", "2d", 0, 0.5, 0.5], ["Te", "4i", 0.278, 0, 0.7046], ["Te", "8j", 0.2126, 0.353, 0.6986]], "relaxed_in": "r²SCAN+rVV10", "starting_structure": "a calculated one from the Alexandria database"}, "ground_state": {"method": "r²SCAN+rVV10", "program": "our DFT code", "energy_above_hull_meV_per_atom": 11, "magnetic_order": "antiferromagnetic"}, "run_times": {"this_property": ["Our DFT code, r²SCAN+rVV10 single point with Bader charges (24 atoms, 48 k-points, spin-polarised): 6.1 min on 16 vCPUs (Intel Xeon)."]}}